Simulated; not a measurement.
{"material": "Hf0.5Zr0.5O2 with Ba on 6.25% of the cation sites and compensating vacancies on 3.12% of the O sites, as a (111) film at -2% biaxial strain", "wanted": "its permittivity, stiffness and piezoelectric constants", "series": ["Hf0.5Zr0.5O2 with n Ba on cation sites and n anion vacancies, in a cell of 32 formula units, as a (111) film at -2% strain: the number n changes", "Hf0.5Zr0.5O2 with 2 X on cation sites and 2 anion vacancies, in a cell of 32 formula units, as a (111) film at -2% strain: the element X changes", "Hf0.5Zr0.5O2 with 2 Ba on cation sites and 2 anion vacancies, in a cell of 32 formula units, as a (111) film: the strain changes", "Fluorite oxides with 2 Ba on cation sites and 2 anion vacancies, in a cell of 32 formula units, as a (111) film at -2% strain: the host changes"], "method": "Plane-wave PAW DFT in our DFT code, at 0 K, in a neutral periodic cell of 32 formula units, Hf15Zr15Ba2O62, with a smooth cutoff centred at 570 eV (510 in HSE06). Structures were searched with the learned potential PET-MAD, and relaxed on the forces of r²SCAN+rVV10. The cations are in one fixed quasi-random arrangement. Vacancies and guest anions are on the lowest sites that a search of each stress-free phase found. The search for the tetragonal phase leans against forms in which Hf and Zr lose their eighth bond, so such a form can lie lower. The film is a bulk cell with no surfaces, whose plane is held at this strain from the same composition's stress-free polar phase (positive is tensile). It can stretch and shear out of that plane. The other phases are clamped to that plane, each in the lowest of the orientations that fit it best. One that wasn't found may last in an orientation that fits less well. Values in r²SCAN, PBEsol and LDA are each relaxed again in that functional, on its own lattice. Gaps are between the last filled and the first empty level on four k-points that include Γ, after a search for lower electronic states, and HSE06's are on the r²SCAN+rVV10 structures. Optical permittivities and Born charges are by perturbation theory, on k-points that our DFT code refines. The ions' harmonic response, the stiffness and the Berry phases are by finite differences on the k-point (¼, ¼, ¼).", "definitions": "Permittivities are relative and at fixed strain, stiffnesses are at fixed field, and piezoelectric constants are the proper ones. All are those of one domain, with no part from moving walls, hopping defects or a change of phase. Axes 1, 2 and 3 are x, y and z, which lie along or near each cell's a, b and c. In the polar phase a is the long axis, and c points along the polarisation as counted from the fluorite structure. The tetragonal phase has a cell like the fluorite's, and its fourfold axis is that of its largest shift, which is usually a. d33f is along the normal of the film, with the plane across it clamped. A mean is a third of the trace. Stiffnesses are the slopes of the stress in the strained state, and C13 is that of σ3. The effective polar frequency is that at which one vibration with all the Born charges' strength would give the ions' part of the permittivity. The shifts are means along axis 3, for a field or a strain along it, and linearity is tested only there. Coordinations are Hoppe's effective ones.", "known_errors": ["Mean errors of r²SCAN+rVV10 against measurements at room temperature, with marks that were set beforehand: monoclinic and polar fluorites' static permittivity, 17% on 4 values (mark 25%); bulk yttria-stabilised zirconia's static permittivity, 21% on 4 values (mark 20%) and 44% on 1 change with doping, which misses; doped tetragonal and cubic films' static permittivity, 41% on 6 values (mark 25%), which misses; yttria-stabilised zirconia's optical permittivity, 9% on 1 value (mark 10%).", "For HfO2 and its alloys alone, the sizes were off by these amounts: static permittivity −31 to +145% (8 values).", "For ZrO2 and its alloys alone, the sizes were off by these amounts: static permittivity −11 to +27% (6 values); optical permittivity +9% (1 value).", "Laboratories differ by up to about half on these permittivities. Stiffnesses, piezoelectric constants, strained films and uncompensated vacancies weren't checked against measurements.", "Against denser k-meshes, in one or two doped cells, the semilocal permittivities, stiffnesses and e33 moved by 0.2% at most, and the shears' e by under 2%, but the one k-point splits tetragonal HfO2's two equal principal values by up to 6%.", "In 16 polar cells VASP, along our DFT code's patterns of shifts, differed on average by 2.9% in the ions' part of ε33, 3.7% in e33 and 0.6% in C33.", "In 3 doped hafnias, the standard deviation between two or three quasi-random arrangements was 0 to 2% in the monoclinic phase's mean static permittivity, 1 to 5% in the polar one's, 18 to 39% in the tetragonal one's and 7 to 43% in e33.", "In 5 doped zirconias, the standard deviation between two or three quasi-random arrangements was 0 to 1% in the monoclinic phase's mean static permittivity, 1 to 10% in the polar one's, 2 to 7% in the tetragonal one's and 3 to 32% in e33."], "doubts": ["Some of these results are doubtful; see the notes after them."], "phases": {"polar orthorhombic (Pca2₁)": {"mean_static_permittivity": {"r²SCAN+rVV10": 22.9, "r²SCAN": 24.2, "PBEsol": 25.6, "LDA": 22.7}, "static_permittivity_normal_to_the_film": {"r²SCAN+rVV10": 25.4, "r²SCAN": 27.0, "PBEsol": 29.2, "LDA": 24.7}, "static_permittivity_11_22_33": {"r²SCAN+rVV10": [20.2, 21.8, 26.7], "r²SCAN": [20.8, 23.0, 28.8], "PBEsol": [21.8, 23.9, 31.1], "LDA": [20.0, 22.1, 26.1]}, "mean_optical_permittivity": {"r²SCAN+rVV10": 4.85, "r²SCAN": 4.81, "PBEsol": 5.27, "LDA": 5.29}, "e33_C_per_m2": {"r²SCAN+rVV10": -2.48, "r²SCAN": -2.14, "PBEsol": -2.83, "LDA": -2.71}, "e31_C_per_m2": {"r²SCAN+rVV10": -1.49, "r²SCAN": -1.45, "PBEsol": -1.45, "LDA": -1.2}, "e32_C_per_m2": {"r²SCAN+rVV10": -2.54, "r²SCAN": -2.53, "PBEsol": -2.96, "LDA": -2.39}, "e15_C_per_m2": {"r²SCAN+rVV10": -0.33, "r²SCAN": -0.32, "PBEsol": -0.37, "LDA": -0.22}, "e24_C_per_m2": {"r²SCAN+rVV10": 0.52, "r²SCAN": 0.56, "PBEsol": 0.56, "LDA": 0.55}, "d33f_pm_per_V": {"r²SCAN+rVV10": -9.95, "r²SCAN": -11.79, "PBEsol": -18.96, "LDA": -7.69}, "C11_C22_C33_GPa": {"r²SCAN+rVV10": [386, 320, 320], "r²SCAN": [370, 329, 338], "PBEsol": [366, 303, 304], "LDA": [401, 325, 312]}, "C23_C13_C12_GPa": {"r²SCAN+rVV10": [97, 114, 145], "r²SCAN": [104, 114, 140], "PBEsol": [87, 112, 140], "LDA": [102, 129, 162]}, "C44_C55_C66_GPa": {"r²SCAN+rVV10": [90, 85, 108], "r²SCAN": [84, 74, 97], "PBEsol": [79, 70, 89], "LDA": [90, 89, 112]}, "gap_eV": {"r²SCAN+rVV10": 4.29, "r²SCAN": 4.34, "PBEsol": 3.78, "LDA": 3.72, "HSE06": 5.36}, "lattice_constants_A": {"r²SCAN+rVV10": [5.257, 4.997, 5.084], "r²SCAN": [5.273, 5.019, 5.108], "PBEsol": [5.248, 5.001, 5.085], "LDA": [5.201, 4.953, 5.03]}, "what_explains_them_in_r²SCAN+rVV10": {"angles_deg": [88.6, 88.6, 88.6], "volume_per_cation_site_A3": 33.35, "density_g_per_cm3": 8.265, "by_element": {"Ba": {"coordination": 6.8, "bond_A": 2.591, "bader_charge_e": 1.53, "mean_born_charge_e": 2.87, "shift_against_O_pm_per_MV_per_cm": 0.36, "shift_against_O_pm_per_percent_of_strain": -1.45}, "Hf": {"coordination": 6.6, "bond_A": 2.112, "bader_charge_e": 2.71, "mean_born_charge_e": 5.21, "shift_against_O_pm_per_MV_per_cm": 0.93, "shift_against_O_pm_per_percent_of_strain": -1.49}, "Zr": {"coordination": 6.4, "bond_A": 2.125, "bader_charge_e": 2.67, "mean_born_charge_e": 5.28, "shift_against_O_pm_per_MV_per_cm": 1.0, "shift_against_O_pm_per_percent_of_strain": -1.8}, "O": {"coordination": 3.2, "bond_A": 2.119, "bader_charge_e": -1.35, "mean_born_charge_e": -2.63}}, "mean_stress_in_the_plane_GPa": -7.9, "anions'_mean_polar_shift_A": 0.309, "vacancies'_and_guest_anions'_sites": [{"what": "anion vacancy", "bonded_sites": ["Ba", "Hf", "Zr"], "nearest_dopant_A": 2.0, "nearest_vacancy_A": 6.8}, {"what": "anion vacancy", "bonded_sites": ["Ba", "Hf", "Zr"], "nearest_dopant_A": 2.1, "nearest_vacancy_A": 6.8}], "effective_polar_frequency_per_cm": 304, "ions'_part_of_the_permittivity_33": {"linear": 22.0, "between fields of ±1 MV/cm": 22.0}, "with_the_ions_clamped": {"e33_C_per_m2": 0.55, "C33_GPa": 427}, "ions'_part_of_e33_C_per_m2": {"linear": -3.03, "between strains of ±0.5%": -3.04}}}, "tetragonal (P4₂/nmc)": {"orientation": "It has its fourfold axis at about 55° to the film's normal.", "mean_static_permittivity": {"r²SCAN+rVV10": 25.5, "r²SCAN": 26.1, "PBEsol": 26.7, "LDA": 25.7}, "static_permittivity_normal_to_the_film": {"r²SCAN+rVV10": 26.1, "r²SCAN": 26.4, "PBEsol": 27.2, "LDA": 27.0}, "static_permittivity's_principal_values": {"r²SCAN+rVV10": [23.9, 25.6, 27.0], "r²SCAN": [24.4, 26.5, 27.5], "PBEsol": [25.3, 26.8, 28.1], "LDA": [24.1, 25.1, 27.8]}, "mean_optical_permittivity": {"r²SCAN+rVV10": 4.81, "r²SCAN": 4.78, "PBEsol": 5.23, "LDA": 5.24}, "gap_eV": {"r²SCAN+rVV10": 4.24, "r²SCAN": 4.25, "PBEsol": 3.76, "LDA": 3.78, "HSE06": 5.39}, "lattice_constants_A": {"r²SCAN+rVV10": [5.21, 5.117, 5.106], "r²SCAN": [5.225, 5.132, 5.121], "PBEsol": [5.2, 5.113, 5.1], "LDA": [5.153, 5.067, 5.056]}, "share_of_Hf_and_Zr_with_eight_bonds_of_those_that_vacancies_allow": {"r²SCAN+rVV10": 0.18, "r²SCAN": 0.18, "PBEsol": 0.18, "LDA": 0.27}, "what_explains_them_in_r²SCAN+rVV10": {"angles_deg": [87.0, 88.8, 87.8], "volume_per_cation_site_A3": 33.95, "density_g_per_cm3": 8.119, "by_element": {"Ba": {"coordination": 7.6, "bond_A": 2.609, "bader_charge_e": 1.55, "mean_born_charge_e": 2.85, "shift_against_O_pm_per_MV_per_cm": 0.79}, "Hf": {"coordination": 6.4, "bond_A": 2.116, "bader_charge_e": 2.72, "mean_born_charge_e": 5.24, "shift_against_O_pm_per_MV_per_cm": 0.86}, "Zr": {"coordination": 6.7, "bond_A": 2.145, "bader_charge_e": 2.68, "mean_born_charge_e": 5.28, "shift_against_O_pm_per_MV_per_cm": 0.86}, "O": {"coordination": 3.3, "bond_A": 2.137, "bader_charge_e": -1.36, "mean_born_charge_e": -2.64}}, "mean_stress_in_the_plane_GPa": -3.5, "anions'_mean_tetragonal_shift_along_a_b_c_A": [0.24, 0.0, 0.08], "vacancies'_and_guest_anions'_sites": [{"what": "anion vacancy", "bonded_sites": ["Ba", "Hf", "Zr", "Zr"], "nearest_dopant_A": 2.0, "nearest_vacancy_A": 5.7}, {"what": "anion vacancy", "bonded_sites": ["Ba", "Hf", "Hf", "Zr"], "nearest_dopant_A": 2.1, "nearest_vacancy_A": 5.7}], "effective_polar_frequency_per_cm": 281, "ions'_part_of_the_permittivity_33": {"linear": 21.6, "between fields of ±1 MV/cm": 21.6}}}, "monoclinic (P2₁/c)": {"orientation": "It has its long axis (when stress-free) at about 55° to the film's normal, its twofold axis at about 55° to the film's normal and the normal within its acute angle.", "mean_static_permittivity": {"r²SCAN+rVV10": 19.9, "r²SCAN": 20.5, "PBEsol": 20.9, "LDA": 19.8}, "static_permittivity_normal_to_the_film": {"r²SCAN+rVV10": 19.7, "r²SCAN": 20.4, "PBEsol": 20.9, "LDA": 19.7}, "static_permittivity's_principal_values": {"r²SCAN+rVV10": [15.8, 20.7, 23.4], "r²SCAN": [16.0, 21.3, 24.2], "PBEsol": [16.4, 21.7, 24.7], "LDA": [15.8, 20.5, 23.1]}, "mean_optical_permittivity": {"r²SCAN+rVV10": 4.73, "r²SCAN": 4.65, "PBEsol": 5.1, "LDA": 5.15}, "gap_eV": {"r²SCAN+rVV10": 4.2, "r²SCAN": 4.24, "PBEsol": 3.69, "LDA": 3.67, "HSE06": 5.27}, "lattice_constants_A": {"r²SCAN+rVV10": [5.145, 5.113, 5.327], "r²SCAN": [5.136, 5.153, 5.392], "PBEsol": [5.124, 5.126, 5.349], "LDA": [5.095, 5.07, 5.266]}, "what_explains_them_in_r²SCAN+rVV10": {"angles_deg": [84.8, 87.2, 88.6], "volume_per_cation_site_A3": 34.84, "density_g_per_cm3": 7.912, "by_element": {"Ba": {"coordination": 6.1, "bond_A": 2.569, "bader_charge_e": 1.53, "mean_born_charge_e": 2.88, "shift_against_O_pm_per_MV_per_cm": 0.82}, "Hf": {"coordination": 6.4, "bond_A": 2.111, "bader_charge_e": 2.71, "mean_born_charge_e": 5.18, "shift_against_O_pm_per_MV_per_cm": 0.55}, "Zr": {"coordination": 6.2, "bond_A": 2.125, "bader_charge_e": 2.67, "mean_born_charge_e": 5.23, "shift_against_O_pm_per_MV_per_cm": 0.56}, "O": {"coordination": 3.2, "bond_A": 2.121, "bader_charge_e": -1.35, "mean_born_charge_e": -2.61}}, "mean_stress_in_the_plane_GPa": -2.8, "vacancies'_and_guest_anions'_sites": [{"what": "anion vacancy", "bonded_sites": ["Ba", "Hf", "Zr"], "nearest_dopant_A": 2.1, "nearest_vacancy_A": 7.2}, {"what": "anion vacancy", "bonded_sites": ["Ba", "Hf", "Zr"], "nearest_dopant_A": 2.1, "nearest_vacancy_A": 7.2}], "effective_polar_frequency_per_cm": 325, "ions'_part_of_the_permittivity_33": {"linear": 13.1, "between fields of ±1 MV/cm": 13.1}}}}, "r²SCAN+rVV10_structure_of_the_polar_phase": {"cell_A": [[10.512, 0.123, 0.128], [0.13, 9.992, 0.128], [0.13, 0.123, 10.167]], "fractional_positions": {"Ba": "0.0093 0.0398 0.0092; 0.7436 0.5305 0.7607", "Hf": "0.9801 0.9868 0.5027; 0.0197 0.7533 0.2500; 0.9809 0.4908 0.4989; 0.0081 0.2557 0.7374; 0.7332 0.7605 0.4906; 0.7295 0.2580 0.5029; 0.5003 0.7659 0.7400; 0.5157 0.7550 0.2485; 0.4913 0.4909 0.0035; 0.4850 0.4864 0.4996; 0.5170 0.2538 0.7487; 0.2657 0.9818 0.2511; 0.2359 0.7536 0.9987; 0.2287 0.7563 0.4989; 0.2561 0.2639 0.9863", "Zr": "0.0196 0.7554 0.7550; 0.9908 0.4780 0.0004; 0.0139 0.2625 0.2735; 0.7668 0.9781 0.7441; 0.7648 0.9896 0.2529; 0.7450 0.7656 0.0221; 0.7675 0.4870 0.2489; 0.7300 0.2529 0.9996; 0.4850 0.9865 0.9956; 0.4814 0.9913 0.4965; 0.5165 0.2551 0.2509; 0.2567 0.9864 0.7520; 0.2598 0.4854 0.7399; 0.2671 0.4888 0.2464; 0.2354 0.2544 0.4949", "O": "0.8583 0.8324 0.8684; 0.8784 0.8364 0.6216; 0.8733 0.8511 0.3765; 0.8794 0.8399 0.1347; 0.9631 0.5790 0.8232; 0.8172 0.5879 0.5283; 0.9417 0.5750 0.3015; 0.8145 0.5747 0.0519; 0.8874 0.3156 0.8878; 0.8784 0.3499 0.6211; 0.8665 0.3507 0.3809; 0.8868 0.3388 0.1322; 0.9373 0.0703 0.7584; 0.8040 0.0742 0.5464; 0.9393 0.0815 0.3017; 0.7898 0.0803 0.0722; 0.6162 0.8603 0.8744; 0.6271 0.8882 0.6253; 0.6142 0.8904 0.3738; 0.6278 0.8962 0.1290; 0.5706 0.6539 0.5714; 0.6892 0.6651 0.3049; 0.5733 0.6552 0.0695; 0.6055 0.3695 0.8851; 0.6193 0.3831 0.6207; 0.6201 0.3949 0.3742; 0.6343 0.3903 0.1274; 0.6773 0.1411 0.8203; 0.5615 0.1523 0.5687; 0.6816 0.1601 0.3210; 0.5492 0.1557 0.0696; 0.3673 0.8538 0.8731; 0.3736 0.8522 0.6208; 0.3676 0.8461 0.3738; 0.3872 0.8509 0.1211; 0.4724 0.5893 0.8214; 0.3226 0.5895 0.5673; 0.4356 0.5821 0.3124; 0.3206 0.5828 0.0658; 0.3728 0.3639 0.8665; 0.3790 0.3474 0.6210; 0.3694 0.3526 0.3719; 0.3847 0.3502 0.1203; 0.4225 0.0903 0.8209; 0.3098 0.0849 0.5697; 0.4299 0.0842 0.3171; 0.2936 0.0809 0.0644; 0.1238 0.8798 0.8725; 0.1279 0.8940 0.6228; 0.1167 0.8925 0.3769; 0.1460 0.8722 0.1363; 0.2048 0.6584 0.8149; 0.0698 0.6519 0.5712; 0.1870 0.6551 0.3250; 0.0762 0.6414 0.0743; 0.1287 0.3891 0.8741; 0.1306 0.3876 0.6235; 0.1215 0.3986 0.3744; 0.1324 0.3527 0.1203; 0.1718 0.1537 0.8280; 0.0588 0.1661 0.5405; 0.1854 0.1560 0.3105"}}, "notes_on_the_results": {"doubts": ["In every method the tetragonal cell has distorted with the cell's own period, and only 18 to 27% of the Hf and Zr that could have eight bonds keep them. That can halve its permittivity."]}, "run_times": ["one phase's search with PET-MAD, and its r²SCAN+rVV10 relaxations in our DFT code, 3 runs (94 atoms): 1,556 to 2,038 s each on 4 vCPUs (AMD EPYC).", "one phase's search with PET-MAD, and its r²SCAN+rVV10 relaxations in our DFT code, 3 runs (94 atoms): 1,509 to 3,041 s each on 8 vCPUs (AMD EPYC).", "one phase's r²SCAN+rVV10 relaxations in our DFT code as a clamped film, with starts and steps from PET-MAD, 3 runs (94 atoms): 216 to 586 s each on 8 vCPUs (AMD EPYC, Intel Xeon).", "r²SCAN+rVV10 relaxations and responses to fields and strains, for 3 phases, in our DFT code (94 atoms): 3,743 s on 16 vCPUs (AMD EPYC).", "the phases relaxed again in r²SCAN, in our DFT code, with steps from PET-MAD (94 atoms): 274 s on 8 vCPUs (Intel Xeon).", "r²SCAN relaxations and responses to fields and strains, for 3 phases, in our DFT code (94 atoms): 2,251 s on 16 vCPUs (Intel Xeon).", "the phases relaxed again in PBEsol, in our DFT code, with steps from PET-MAD (94 atoms): 554 s on 8 vCPUs (Intel Xeon).", "PBEsol relaxations and responses to fields and strains, for 3 phases, in our DFT code (94 atoms): 1,246 s on 16 vCPUs (AMD EPYC).", "the phases relaxed again in LDA, in our DFT code, with steps from PET-MAD (94 atoms): 359 s on 8 vCPUs (Intel Xeon).", "LDA relaxations and responses to fields and strains, for 3 phases, in our DFT code (94 atoms): 1,482 s on 16 vCPUs (AMD EPYC).", "HSE06 single points in our DFT code, with a search for lower electronic states (94 atoms): 29 s on one H100."]}